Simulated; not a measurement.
{"formula": "Na3YCl6", "space_group": "P2_1/c", "property": "electric field gradients and quadrupole couplings", "method": {"name": "r²SCAN+rVV10", "program": "dft", "known_error": "In our tests on 74 crystals, 83 quadrupole couplings of various elements lay typically 10% from the measured ones, and within 25% four times in five, though small ones can be far off."}, "notes": ["The gradients are for atoms at rest. Vzz is the tensor's principal value of largest size. A coupling is the size of eQVzz/h, for the isotope's tabulated quadrupole moment Q (Stone, IAEA, INDC(NDS)-0833, 2021). A site's number counts its element's sites in the structure's order.", "The remaining notes are on the crystal's structure and ground state.", "The gap of a halide in r²SCAN+rVV10 is typically 25 to 35% too narrow, by our tests."], "caution": "Some of these results are doubtful; see the notes after them.", "structure": {"cell": {"a": 6.705, "b": 7.228, "c": 11.946, "beta": 122.89}, "sites": [["Na", "2a", 0, 0, 0], ["Na", "4e", 0.2081, 0.0877, 0.7419], ["Y", "2d", 0.5, 0, 0.5], ["Cl", "4e", 0.1112, 0.1802, 0.4311], ["Cl", "4e", 0.2514, 0.6915, 0.4204], ["Cl", "4e", 0.4051, 0.063, 0.2575]], "relaxed_in": "r²SCAN+rVV10", "starting_structure": "a measured one from the Crystallography Open Database"}, "values": {"sites": {"Na1": {"Vzz_1e21_V_per_m2": 0.38, "asymmetry": 0.26, "isotope": "23Na", "quadrupole_coupling_size_MHz": 0.965, "highest_NQR_line_MHz": 0.488}, "Na2": {"Vzz_1e21_V_per_m2": -0.56, "asymmetry": 0.8, "isotope": "23Na", "quadrupole_coupling_size_MHz": 1.41, "highest_NQR_line_MHz": 0.779}, "Y": {"Vzz_1e21_V_per_m2": -1.3, "asymmetry": 0.78}, "Cl1": {"Vzz_1e21_V_per_m2": 2.63, "asymmetry": 0.37, "Vzz_axis": "towards a neighbouring Y", "isotope": "35Cl", "quadrupole_coupling_size_MHz": 5.2, "highest_NQR_line_MHz": 2.66}, "Cl2": {"Vzz_1e21_V_per_m2": 3.84, "asymmetry": 0.44, "Vzz_axis": "towards a neighbouring Y", "isotope": "35Cl", "quadrupole_coupling_size_MHz": 7.58, "highest_NQR_line_MHz": 3.91}, "Cl3": {"Vzz_1e21_V_per_m2": -3.16, "asymmetry": 0.9, "Vzz_axis": "at 83° to its shortest bond (to Y)", "isotope": "35Cl", "quadrupole_coupling_size_MHz": 6.24, "highest_NQR_line_MHz": 3.51}}}, "ground_state": {"method": "r²SCAN+rVV10", "program": "dft", "energy_above_hull_meV_per_atom": 5, "magnetic_order": "none"}, "notes_on_the_results": {"notes": ["By Löwdin's projections, Cl1's p orbital along the axis of Vzz holds 1.83 electrons, and the two across it 1.89 each on average; Cl2's p orbital along the axis of Vzz holds 1.82 electrons, and the two across it 1.90 each on average; Cl3's p orbital along the axis of Vzz holds 1.91 electrons, and the two across it 1.86 each on average. These counts move charge from anions to cations, so they compare only between sites with like neighbours, and to about 0.03 electron. In our tests an imbalance of under 0.2 electron followed the gradient poorly.", "Where the asymmetry is near 1, Vzz's sign and axis say little."]}, "run_times": {"this_property": ["r²SCAN+rVV10 single point with electric field gradients (20 atoms, 90 k-points): 10 s on 16 vCPUs (AMD EPYC).", "r²SCAN+rVV10 single point (20 atoms, 90 k-points): 17 s on 16 vCPUs (AMD EPYC).", "Together these used 7.2 vCPU-minutes."]}}